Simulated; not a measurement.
{"formula": "AlS", "space_group": "R-3m", "property": "relaxed structure and formation energy", "method": {"name": "r²SCAN+rVV10", "program": "dft", "known_error": "On layered crystals in our tests, it missed measured formation enthalpies by 0.08 eV per atom and volumes by 1.9% on average. Its competing phases and elements may have used any of our builds. Put on one zero, their energies agreed within 0.13 meV per atom in nine of ten, but about one magnetic run in fifty ended in another state."}, "notes": ["A learned potential took the relaxation's first steps, and DFT finished it. No distortion of lower symmetry was looked for, except any that an order of spins or orbitals brings, so the crystal may be unstable against one.", "The hull is built from a list of measured and predicted phases of these elements, in the same method. Most of those were relaxed by a learned potential and then loosely by DFT, which in a few left the potential's cell as it was.", "The formation energy is relative to fcc Al and orthorhombic S₈.", "The gap in r²SCAN+rVV10 is typically 20 to 30% too narrow, by our tests."], "values": {"formation_energy_eV_per_atom": -1.002, "energy_above_hull_meV_per_atom": 48, "cohesive_energy_eV_per_atom": 4.41, "band_gap_eV": 1.65, "gap_is_direct": false, "least_direct_gap_eV": 2.78, "density_g_per_cm3": 2.24, "volume_Å3_per_atom": 21.9, "magnetic_order": "none", "dimensions_of_bonding": 2, "is_polar": false, "nearest_neighbours_Å": {"Al–S": 2.31}, "neighbours": {"Al": "3 S at 2.31 Å and 1 Al at 2.58 Å [AlS₃, with angles of 101°]", "S": "3 Al at 2.31 Å"}, "lowest_mixture_of_other_formulas": [{"formula": "Al2S3", "space_group": "I4_1/amd", "share_of_atoms": 0.833, "formation_energy_eV_per_atom": -1.26, "structure_is_from": "the Materials Project"}, {"formula": "Al", "share_of_atoms": 0.167}], "energy_above_that_mixture_meV_per_atom": 48}, "structure": {"cell": {"a": 3.574, "c": 23.762}, "sites": [["Al", "6c", 0, 0, 0.0544], ["S", "6c", 0, 0, 0.235]], "relaxed_in": "r²SCAN+rVV10", "before_relaxation": {"source": "a calculated one from the Alexandria database", "space_group": "R-3m", "cell": {"a": 3.593, "c": 26.183}, "sites": [["Al", "6c", 0, 0, 0.0495], ["S", "6c", 0, 0, 0.2434]]}}, "notes_on_the_results": {"notes": ["Through its 3 S, Al shares corners with 6 Al (Al–S–Al 101°).", "The strongest bonds, judged by their lengths, form layers, and the shortest contact between those is S–S at 3.85 Å.", "Another structure of this formula, one built by analogy with a form of GaS, in space group P6_3/mmc, lies 8 meV per atom below the crystal. That structure has a formation energy of −1.011 eV per atom and 21.9 Å³ per atom, and is listed with 8 atoms in its primitive cell. On its own mesh of k-points, that structure's gap is 1.7 eV in r²SCAN+rVV10.", "The relaxed crystal is itself among the listed phases, one built by analogy with a form of GaS.", "No moments survive from a start with parallel spins.", "The band gap is indirect, from the zone-boundary point k = (0, 0, 1.5) to the zone-boundary point k = (0, 0.5, 1). The least direct gap lies at a point near k = (0, 0.4, 0.54). Here k is in the reciprocal axes of the conventional cell."]}, "run_times": {"relaxation_and_ground_state": ["The learned potential PET-MAD, first guess at the structure, which DFT may not use (4 atoms): 17 s on 4 vCPUs (AMD EPYC).", "r²SCAN+rVV10 single point (4 atoms, 100 k-points, spin-polarised): 6 s on 4 vCPUs (AMD EPYC).", "r²SCAN+rVV10 relaxation, 2 runs (4 atoms): 8 s (100 k-points, 7 steps) and 10 s (512 k-points, 2 steps) on 4 vCPUs (AMD EPYC).", "r²SCAN+rVV10 single point with band energies, 3 runs (4 atoms, 100 k-points): from 4 s (bands at 33 k-points) to 7 s (bands at 94 k-points) on 4 vCPUs (AMD EPYC), summing to 16 s.", "Together these used 3.8 vCPU-minutes."]}}